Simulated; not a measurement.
{"series": "Guests put into the same voids of amorphous Ru₄₆W₂₈N₂₆, in which only the guest changes", "guest": "Rh", "host": "amorphous Ru₄₆W₂₈N₂₆", "what": "One extra Rh atom, put in turn into each cell's roomiest void and the roomiest that lies 4.5 Å or more from that, and the lowest way that was found out of the place in which it comes to rest. That can be the site of a host atom, which it has pushed away. These are single hops, often uphill or with neighbours moving too, and not a path across the film.", "method": "Plane-wave PAW DFT in our DFT code, in neutral cells at the host's own lattice, with a Gaussian smearing of 0.1 eV and no vibrational terms. r²SCAN relaxed the atoms to about 0.025 eV/Å, and ran climbing-image elastic bands to 0.06, at the one k-point (¼, ¼, ¼) and without the program's default test that a top has only one unstable direction. Its energies are single points with a search for lower electronic states, on a shifted 2×2×2 mesh, with a smooth cutoff centred on 510 eV, and are extrapolated to no smearing. PBEsol and RPBE have the same structures, scaled to the host's volume in that functional, with no relaxation or search of their own, so a very low barrier can come out negative. They start from r²SCAN's state, or for a foreign guest from V to Ni afresh, with a moment on it.", "search": "The learned potential PET-MAD-S 1.6 let the guest fall, up to six times, to any lower state that it found within 2 Å or behind a barrier under 0.3 eV. It then pulled it in up to 16 directions until it rested in a well 2 Å or more away, and relaxed up to six of those paths. r²SCAN ran up to four of the lowest. From r²SCAN's start, another learned potential then made bands to up to 32 points around the guest, and r²SCAN ran up to three of the lowest. Where r²SCAN met a lower start, both searches proposed again from there, for up to six rounds in all. r²SCAN's lowest band from the last start that moves the guest 1.8 Å or more is given, with any that ends in a well preferred. In 1 of the voids a like guest's result pointed to a much lower path or site, so its path, or its whole structure with this guest in its place, was tried too, with more rounds from any lower start. ", "definitions": "The solution energy is the cell's with the guest, less the host's and that of an atom of the guest's element. Where the host relaxed to a lower state once the guest was taken out, that state is the reference (host_settled_by_eV). The barrier is the path's top over its start, and the top over the element is the sum of those two. Any settling of the glass along the path counts in its top and end. Where the guest's resting place includes the chief moves of a still lower state, which the same cell reached once a guest was taken out in another run, that one is the reference (host_settled_in_another_run_by_eV). An element's reference is its crystal, relaxed in each functional: face-centred cubic Rh. A rate is (kT/h) exp(−barrier/kT), with that prefactor assumed, for a guest that is already at the start. It ignores the hop back, and so is no rate of diffusion. Neighbours lie within 0.45 Å of the sum of the two covalent radii. Charges and volumes are Bader's, and are null where the program warned of unstable basins at or beside the guest, and for Be, whose charges proved erratic. Moments are Hirshfeld's, and in a host that is otherwise no magnet a small one on the cell alone may be an artefact. atoms_near lists those within 3.6 Å of the guest, by their x, y and z from it in Å. band is at the one k-point, and gives each image's distance of the guest from its start in Å, and its energy in eV. Of the other bands, an unfinished one was usually stopped as too high, so its top is no saddle, and one to no well ends under 0.05 eV below its top. band's_warnings are the program's own codes. estimated_change_at_a_relaxed_volume_eV comes from the pressures and the bulk modulus, and isn't included in any value.", "lab_check": "This missed its check. It rests on three loose measurements of Cu's activation energy, with a mark of 25% on average. The last probably includes the energy of solution, and our mean top over the element is 58% under it. We found no value that we could use for amorphous Ta–N, Ta–Si–N, Ti–Si–N, W–N or a carbide. In 32 scored cases in metallic glasses the same barrier was on average 53% off, and too low in all. So these single hops' barriers and rates shouldn't be taken for those of long-range diffusion. No solution energy was checked.", "known_errors": "Sites differ, so in nitrides and carbides a case's mean solution energy has a standard error of about 0.24 eV (34% of its typical size), and its mean barrier one of 0.23 eV (18%). In other hosts those are 0.16 eV (26%) and 0.18 eV (16%). A missed path leaves a barrier too high, and a missed site leaves a solution energy too high and usually its barrier too low. A settling of the glass that no run exposed counts as binding, and leaves a solution energy too low. The later rounds of the search lowered the first round's top by over 0.1 eV in 161 of 791 voids. In 5% of hops the motion across the top is chiefly the host's, so the barrier of the guest's own step may differ. In 15 cases, a search twice as hard from another seed moved 90 solution energies by a mean of 0.24 eV (31% of their mean size): 22 down and 14 up by over 0.1 eV, and at worst by 2.0. It moved 88 barriers by a mean of 0.29 eV (22% of their mean size): 22 down and 24 up by over 0.1 eV, and at worst by 2.5. It moved those 15 cases' mean barriers by a mean of 0.16 eV (12% of their mean size). Going from the one k-point to the mesh moved 1309 barriers of voids and vacancies by a mean of 0.05 eV (5% of their mean size), and a 3×3×3 mesh then moved 16 voids' barriers by a mean of 0.02 eV (1% of their mean size). VASP's r²SCAN, on the same structures, differed from 23 barriers by a mean of 0.005 eV (0.5% of their mean size). The test of a top's order left 13 voids' barriers unchanged, 12 of them in metallic glasses. Three more, in trial cells of nitrides, gave no comparison, as the repeat found a lower start. No larger cell was tried.", "the_host": {"cells": "3 periodic cells with no surface, chosen from four or five for a low energy and no strong Bragg peak, though so small a cell can be partly ordered or demixed. Learned potentials quenched them from the melt (NEP89, under 1 GPa, at about 9 and 30 K/ps; PET-MAD-S 1.6 at about 200 K/ps), with springs to keep hot anions from pairing. The learned PET-MAD-S 1.6 annealed each briefly and kept whichever of 400 or more local disturbances, swaps of unlike atoms among them, lowered it, and r²SCAN relaxed it to about zero stress. Such a glass can still settle further, and a deposited film can be more porous, less pure or crystalline.", "atoms_in_a_cell": {"N": 28, "Ru": 50, "W": 30}, "in_r²SCAN_without_spin": {"density_g_cm3": 13.04, "one_cell's_rough_bulk_modulus_GPa": 260, "states_at_the_Fermi_level_per_eV_and_atom": 0.58, "mean_Bader_charges_e": {"N": -1.32, "Ru": -0.07, "W": 1.34}}}, "over_the_voids": {"solution_energy_eV": {"count": 6, "mean": {"PBEsol": 0.39, "RPBE": 0.57}, "r²SCAN's_standard_error": 0.27, "methods'_agreement_beyond_0.05_eV": {"on_each_member's_sign": {"agree": 5, "disagree": 1}, "on_each_pair's_order": {"agree": 12, "disagree": 1, "too_close_to_tell": 2}}}, "barrier_eV": {"count": 6, "mean": {"PBEsol": 1.43, "RPBE": 1.24}, "r²SCAN's_range": [2.05], "methods'_agreement_beyond_0.05_eV": {"on_each_member's_sign": {"agree": 6, "disagree": 0}, "on_each_pair's_order": {"agree": 15, "disagree": 0}}}, "top_over_the_element_eV": {"count": 6, "mean": {"r²SCAN": 1.73, "PBEsol": 1.82, "RPBE": 1.81}, "r²SCAN's_range": [2.82], "r²SCAN's_standard_error": 0.3, "methods'_agreement_beyond_0.05_eV": {"on_each_member's_sign": {"agree": 6, "disagree": 0}, "on_each_pair's_order": {"agree": 12, "disagree": 1, "too_close_to_tell": 2}}}}, "voids": [{"cell": 1, "solution_energy_eV": {"r²SCAN": -0.02, "PBEsol": -0.1, "RPBE": 0.18}, "barrier_eV": {"r²SCAN": 1.42, "PBEsol": 1.59, "RPBE": 1.39}, "top_over_the_element_eV": {"r²SCAN": 1.4, "PBEsol": 1.49, "RPBE": 1.57}, "end_over_start_eV": {"r²SCAN": 1.2, "PBEsol": 1.36, "RPBE": 1.16}, "log10_of_the_hop's_rate_per_s": {"100 °C": {"r²SCAN": -6.3, "PBEsol": -8.6, "RPBE": -5.9, "spread": 2.7}, "400 °C": {"r²SCAN": 2.5, "PBEsol": 1.2, "RPBE": 2.7, "spread": 1.5}}, "in_r²SCAN": {"start's_distance_from_the_void_Å": 1.5, "at_the_start": {"neighbours": {"N": {"count": 2, "shortest_Å": 2.07, "mean_Å": 2.08}, "Ru": {"count": 4, "shortest_Å": 2.63, "mean_Å": 2.88}, "W": {"count": 5, "shortest_Å": 2.69, "mean_Å": 2.96}}, "charge_e": -0.01, "volume_Å³": 16.9, "moment_μB": 0.0}, "host_atoms_displaced_over_1_Å_at_the_start": {"N": 1}, "rise_in_the_cell's_pressure_on_insertion_GPa": 1.82, "estimated_change_at_a_relaxed_volume_eV": {"solution_energy": -0.06, "barrier": -0.01}, "at_the_top": {"neighbours": {"N": {"count": 2, "shortest_Å": 2.0, "mean_Å": 2.25}, "Ru": {"count": 3, "shortest_Å": 2.45, "mean_Å": 2.64}, "W": {"count": 3, "shortest_Å": 2.67, "mean_Å": 2.92}}, "charge_e": 0.08, "volume_Å³": 16.6, "moment_μB": 0.0}, "moving_most_across_the_top": "the guest", "at_the_end": {"neighbours": {"N": {"count": 2, "shortest_Å": 2.13, "mean_Å": 2.18}, "Ru": {"count": 5, "shortest_Å": 2.45, "mean_Å": 2.72}, "W": {"count": 4, "shortest_Å": 2.59, "mean_Å": 3.1}}, "charge_e": -0.01, "volume_Å³": 16.7, "moment_μB": 0.0}, "jump_Å": 2.51, "neighbours_left_behind": 7, "other_atoms_that_moved_over_1_Å": [], "band": [[0.0, 0.0], [0.1, 0.15], [0.3, 0.51], [0.7, 0.75], [0.8, 0.76], [0.9, 0.47], [1.2, 0.83], [1.8], [2.4, 1.03], [2.5, 0.99]], "other_bands'_tops_eV": ["1.52", "1.67", "1.83 (unfinished)", "1.97 (unfinished)"], "moved_with_spin": false, "rise_in_the_cell's_pressure_from_start_to_top_GPa": 0.22}}, {"cell": 1, "barrier_eV": {"PBEsol": 0.53}, "end_over_start_eV": {"PBEsol": -0.22, "RPBE": -0.4}, "log10_of_the_hop's_rate_per_s": {"100 °C": {"r²SCAN": 5.6, "PBEsol": 5.8, "RPBE": 5.5, "spread": 0.3}, "400 °C": {"r²SCAN": 9.1, "PBEsol": 9.2, "RPBE": 9.1, "spread": 0.1}}, "in_r²SCAN": {"start's_distance_from_the_void_Å": 0.7, "at_the_start": {"neighbours": {"N": {"count": 3, "shortest_Å": 2.0, "mean_Å": 2.07}, "Ru": {"count": 4, "shortest_Å": 2.55, "mean_Å": 2.79}, "W": {"count": 4, "shortest_Å": 3.03, "mean_Å": 3.18}}, "charge_e": 0.36, "volume_Å³": 15.5, "moment_μB": 0.0}, "host_atoms_displaced_over_1_Å_at_the_start": {}, "rise_in_the_cell's_pressure_on_insertion_GPa": 1.11, "estimated_change_at_a_relaxed_volume_eV": {"solution_energy": -0.02, "barrier": 0.01}, "at_the_top": {"neighbours": {"N": {"count": 3, "shortest_Å": 1.98, "mean_Å": 2.12}, "Ru": {"count": 4, "shortest_Å": 2.62, "mean_Å": 2.79}, "W": {"count": 4, "shortest_Å": 3.13, "mean_Å": 3.2}}, "charge_e": 0.35, "volume_Å³": 16.0, "moment_μB": 0.1, "cell's_moment_μB": 1.1}, "moving_most_across_the_top": "Ru, 2.6 Å from the guest", "at_the_end": {"neighbours": {"N": {"count": 1, "shortest_Å": 2.18, "mean_Å": 2.18}, "Ru": {"count": 5, "shortest_Å": 2.57, "mean_Å": 2.84}, "W": {"count": 4, "shortest_Å": 2.63, "mean_Å": 2.91}}, "charge_e": -0.21, "volume_Å³": 17.8, "moment_μB": 0.0}, "jump_Å": 1.92, "neighbours_left_behind": 5, "other_atoms_that_moved_over_1_Å": ["Ru 1.9"], "band": [[0.0, 0.0], [0.1, 0.59], [0.5, 0.27], [0.5, 0.18], [1.1, 0.54], [1.6, 0.45], [2.4, 0.06], [2.3, -0.26], [1.9, -0.03], [1.9, -0.13]], "band's_warnings": ["neb_end_point"], "other_bands'_tops_eV": ["0.63", "0.64", "0.65", "1.54", "1.39 (unfinished)"], "moved_with_spin": false, "rise_in_the_cell's_pressure_from_start_to_top_GPa": -0.15}}, {"cell": 2, "solution_energy_eV": {"r²SCAN": 0.77, "PBEsol": 1.07, "RPBE": 0.75}, "barrier_eV": {"r²SCAN": 2.05, "PBEsol": 2.28, "RPBE": 2.01}, "top_over_the_element_eV": {"r²SCAN": 2.82, "PBEsol": 3.34, "RPBE": 2.76}, "end_over_start_eV": {"r²SCAN": 1.88, "PBEsol": 1.91, "RPBE": 1.74}, "log10_of_the_hop's_rate_per_s": {"100 °C": {"r²SCAN": -14.8, "PBEsol": -17.8, "RPBE": -14.2, "spread": 3.6}, "400 °C": {"r²SCAN": -2.2, "PBEsol": -3.9, "RPBE": -1.9, "spread": 2.0}}, "in_r²SCAN": {"start's_distance_from_the_void_Å": 1.6, "at_the_start": {"neighbours": {"N": {"count": 1, "shortest_Å": 2.38, "mean_Å": 2.38}, "Ru": {"count": 6, "shortest_Å": 2.52, "mean_Å": 2.72}, "W": {"count": 3, "shortest_Å": 2.69, "mean_Å": 2.92}}, "charge_e": -0.29, "volume_Å³": 16.5, "moment_μB": 0.0}, "host_atoms_displaced_over_1_Å_at_the_start": {"N": 3, "Ru": 2, "W": 1}, "rise_in_the_cell's_pressure_on_insertion_GPa": 3.74, "estimated_change_at_a_relaxed_volume_eV": {"solution_energy": -0.24, "barrier": -0.14}, "at_the_top": {"neighbours": {"Ru": {"count": 6, "shortest_Å": 2.5, "mean_Å": 2.71}, "W": {"count": 3, "shortest_Å": 2.39, "mean_Å": 2.63}}, "charge_e": -0.49, "volume_Å³": 16.2, "moment_μB": 0.0}, "moving_most_across_the_top": "W, 2.4 Å from the guest", "at_the_end": {"neighbours": {"N": {"count": 1, "shortest_Å": 2.12, "mean_Å": 2.12}, "Ru": {"count": 6, "shortest_Å": 2.56, "mean_Å": 2.7}, "W": {"count": 4, "shortest_Å": 2.68, "mean_Å": 2.99}}, "charge_e": -0.19, "volume_Å³": 15.4, "moment_μB": 0.0}, "jump_Å": 2.5, "neighbours_left_behind": 5, "other_atoms_that_moved_over_1_Å": ["W 2.5"], "band": [[0.0, 0.0], [0.1, 0.31], [0.3, 0.54], [0.8, 1.1], [1.4, 1.53], [1.6, 1.96], [1.9], [2.3, 2.11], [2.4, 1.89], [2.5, 1.97], [2.5, 2.16]], "band's_warnings": ["neb_end_point"], "other_bands'_tops_eV": ["2.42", "2.67 (unfinished)", "2.88 (unfinished)", "3.41 (unfinished)"], "moved_with_spin": false, "rise_in_the_cell's_pressure_from_start_to_top_GPa": 0.98}}, {"cell": 2, "log10_of_the_hop's_rate_per_s": {"100 °C": {"r²SCAN": -2.6, "PBEsol": -4.1, "RPBE": -2.7, "spread": 1.5}, "400 °C": {"r²SCAN": 4.5, "PBEsol": 3.7, "RPBE": 4.5, "spread": 0.8}}, "in_r²SCAN": {"start's_distance_from_the_void_Å": 1.0, "at_the_start": {"neighbours": {"N": {"count": 3, "shortest_Å": 1.94, "mean_Å": 2.1}, "Ru": {"count": 7, "shortest_Å": 2.47, "mean_Å": 2.81}, "W": {"count": 3, "shortest_Å": 2.51, "mean_Å": 2.8}}, "charge_e": 0.18, "volume_Å³": 13.0, "moment_μB": 0.0}, "host_atoms_displaced_over_1_Å_at_the_start": {}, "rise_in_the_cell's_pressure_on_insertion_GPa": 2.91, "estimated_change_at_a_relaxed_volume_eV": {"solution_energy": -0.15, "barrier": 0.0}, "at_the_top": {"neighbours": {"N": {"count": 1, "shortest_Å": 2.04, "mean_Å": 2.04}, "Ru": {"count": 6, "shortest_Å": 2.39, "mean_Å": 2.55}, "W": {"count": 4, "shortest_Å": 2.76, "mean_Å": 3.19}}, "charge_e": -0.04, "volume_Å³": 13.6, "moment_μB": 0.0}, "moving_most_across_the_top": "Ru, 2.4 Å from the guest", "at_the_end": {"neighbours": {"N": {"count": 1, "shortest_Å": 2.21, "mean_Å": 2.21}, "Ru": {"count": 8, "shortest_Å": 2.49, "mean_Å": 2.8}, "W": {"count": 2, "shortest_Å": 2.66, "mean_Å": 2.68}}, "charge_e": -0.19, "volume_Å³": 15.6, "moment_μB": 0.0}, "jump_Å": 3.25, "neighbours_left_behind": 10, "other_atoms_that_moved_over_1_Å": ["Ru 2.2", "Ru 2.0"], "band": [[0.0, 0.0], [0.3, 0.5], [0.5, 0.42], [0.7, 0.32], [1.1, 0.73], [1.3, 1.15], [1.7, 0.97], [1.9, 1.1], [2.1, 0.68], [2.7, -0.01], [3.2, -0.19]], "other_bands'_tops_eV": ["1.23", "1.25", "1.29", "1.47 (unfinished)", "1.50 (unfinished)"], "moved_with_spin": false, "rise_in_the_cell's_pressure_from_start_to_top_GPa": -0.04}}, {"cell": 3, "doubts": ["Some of these results are doubtful; see the notes after them."], "solution_energy_eV": {"r²SCAN": 0.66, "PBEsol": 0.44, "RPBE": 0.8}, "barrier_eV": {"r²SCAN": 0.76, "PBEsol": 0.85, "RPBE": 0.73}, "top_over_the_element_eV": {"r²SCAN": 1.41, "PBEsol": 1.29, "RPBE": 1.53}, "end_over_start_eV": {"r²SCAN": 0.47, "PBEsol": 0.64, "RPBE": 0.44}, "log10_of_the_hop's_rate_per_s": {"100 °C": {"r²SCAN": 2.7, "PBEsol": 1.4, "RPBE": 3.1, "spread": 1.7}, "400 °C": {"r²SCAN": 7.5, "PBEsol": 6.8, "RPBE": 7.7, "spread": 0.9}}, "host_settled_by_eV": {"r²SCAN": 0.34}, "in_r²SCAN": {"start's_distance_from_the_void_Å": 0.5, "at_the_start": {"neighbours": {"N": {"count": 1, "shortest_Å": 2.17, "mean_Å": 2.17}, "Ru": {"count": 4, "shortest_Å": 2.58, "mean_Å": 2.75}, "W": {"count": 3, "shortest_Å": 2.62, "mean_Å": 2.69}}, "charge_e": -0.04, "volume_Å³": 15.5, "moment_μB": 0.0}, "host_atoms_displaced_over_1_Å_at_the_start": {"N": 1}, "rise_in_the_cell's_pressure_on_insertion_GPa": 0.76, "estimated_change_at_a_relaxed_volume_eV": {"solution_energy": -0.03, "barrier": -0.08}, "at_the_top": {"neighbours": {"N": {"count": 3, "shortest_Å": 2.02, "mean_Å": 2.16}, "Ru": {"count": 5, "shortest_Å": 2.58, "mean_Å": 2.85}, "W": {"count": 3, "shortest_Å": 2.55, "mean_Å": 2.98}}, "charge_e": 0.29, "volume_Å³": 15.0, "moment_μB": 0.0}, "moving_most_across_the_top": "the guest", "at_the_end": {"neighbours": {"N": {"count": 3, "shortest_Å": 2.02, "mean_Å": 2.07}, "Ru": {"count": 5, "shortest_Å": 2.55, "mean_Å": 2.78}, "W": {"count": 3, "shortest_Å": 2.61, "mean_Å": 2.79}}, "charge_e": 0.22, "volume_Å³": 15.1, "moment_μB": 0.0}, "jump_Å": 2.17, "neighbours_left_behind": 5, "other_atoms_that_moved_over_1_Å": [], "band": [[0.0, 0.0], [0.3, 0.08], [0.7, 0.21], [1.0, 0.43], [1.5, 0.72], [1.9, 0.58], [2.2, 0.48]], "other_bands'_tops_eV": ["0.72", "0.72", "0.72", "1.60 (unfinished)", "3.02 (unfinished)"], "moved_with_spin": false, "rise_in_the_cell's_pressure_from_start_to_top_GPa": 1.15}, "notes_on_the_results": {"doubts": ["The host settled by 0.3 eV around this guest, so its cell is no longer quite the one that other guests met."]}}, {"cell": 3, "solution_energy_eV": {"PBEsol": -0.8, "RPBE": -0.43}, "barrier_eV": {"r²SCAN": 1.68, "PBEsol": 2.05, "RPBE": 1.64}, "top_over_the_element_eV": {"r²SCAN": 1.14, "PBEsol": 1.25, "RPBE": 1.21}, "end_over_start_eV": {"r²SCAN": 1.4, "PBEsol": 1.71, "RPBE": 1.4}, "log10_of_the_hop's_rate_per_s": {"100 °C": {"r²SCAN": -9.8, "PBEsol": -14.8, "RPBE": -9.2, "spread": 5.6}, "400 °C": {"r²SCAN": 0.6, "PBEsol": -2.2, "RPBE": 0.9, "spread": 3.1}}, "host_settled_in_another_run_by_eV": {"r²SCAN": 0.2}, "in_r²SCAN": {"start's_distance_from_the_void_Å": 0.4, "at_the_start": {"neighbours": {"N": {"count": 1, "shortest_Å": 2.19, "mean_Å": 2.19}, "Ru": {"count": 7, "shortest_Å": 2.61, "mean_Å": 2.78}, "W": {"count": 3, "shortest_Å": 2.49, "mean_Å": 2.69}}, "charge_e": -0.34, "volume_Å³": 15.5, "moment_μB": 0.0, "atoms_near": "N -1.32 1.75 0.06; W 1.07 -2.08 0.86; Ru -0.32 1.97 -1.68; Ru 1.93 0.51 1.71; Ru 0.45 -0.59 -2.59; W -2.23 0.54 1.45; Ru -0.02 2.24 1.66; Ru 2.65 -0.15 -1.00; W -1.46 -2.34 -0.81; Ru 1.77 2.28 -0.17; N -2.77 -0.82 0.09; Ru -0.19 0.02 2.98; N -0.82 -2.82 1.10; N -1.56 -1.20 -2.54; N 2.26 -1.38 2.35"}, "host_atoms_displaced_over_1_Å_at_the_start": {"N": 3}, "rise_in_the_cell's_pressure_on_insertion_GPa": 1.05, "estimated_change_at_a_relaxed_volume_eV": {"solution_energy": -0.03, "barrier": -0.13}, "at_the_top": {"neighbours": {"Ru": {"count": 7, "shortest_Å": 2.48, "mean_Å": 2.82}, "W": {"count": 2, "shortest_Å": 2.27, "mean_Å": 2.47}}, "charge_e": -0.52, "volume_Å³": 17.0, "moment_μB": 0.0}, "moving_most_across_the_top": "the guest", "at_the_end": {"neighbours": {"Ru": {"count": 6, "shortest_Å": 2.45, "mean_Å": 2.66}, "W": {"count": 3, "shortest_Å": 2.3, "mean_Å": 2.7}}, "charge_e": -0.56, "volume_Å³": 16.5, "moment_μB": 0.0}, "jump_Å": 2.14, "neighbours_left_behind": 6, "other_atoms_that_moved_over_1_Å": [], "band": [[0.0, 0.0], [0.2, 0.14], [0.4, 0.49], [0.8, 1.0], [1.3, 1.47], [1.7, 1.64], [2.0, 1.45], [2.1, 1.35]], "other_bands'_tops_eV": ["1.64", "1.64", "1.80 (unfinished)", "2.07 (unfinished)", "2.09 (unfinished)", "2.50 (unfinished)"], "moved_with_spin": false, "rise_in_the_cell's_pressure_from_start_to_top_GPa": 1.72}}], "run_times": ["a search for paths on the learned potential PET-MAD-S 1.6 (109 atoms): 4,529 s on 16 vCPUs (Intel Xeon).", "r²SCAN relaxations and elastic bands in our DFT code, for a guest in a void, 6 runs (109 atoms): 1,631 to 3,838 s each on 16 vCPUs (AMD EPYC, Intel Xeon).", "searches for saddles and their ends with a learned potential, and not DFT, 7 runs (109 atoms): 71 to 155 s each on one shared H100.", "r²SCAN relaxations and elastic bands in our DFT code, for a guest in a void, 8 runs (109 atoms): 60 to 180 s each on one H200.", "searches for lower electronic states, and single points in r²SCAN, PBEsol and RPBE, in our DFT code, 8 runs (108 to 109 atoms): 34 to 121 s each on one H200.", "a search for paths on the learned potential PET-MAD-S 1.6, 3 runs (109 atoms): 1,289 to 2,826 s each on 4 vCPUs (AMD EPYC, Intel Xeon).", "r²SCAN relaxations and elastic bands in our DFT code, for a guest in a void, 3 runs (109 atoms): 35 to 93 s each on one H100.", "searches for lower electronic states, and single points in r²SCAN, PBEsol and RPBE, in our DFT code, 3 runs (108 to 109 atoms): 47 to 127 s each on one H100.", "r²SCAN relaxation of an element's crystal in our DFT code (1 atoms): 9 s on 8 vCPUs (AMD EPYC).", "PBEsol relaxation of an element's crystal in our DFT code (1 atoms): 7 s on 8 vCPUs (AMD EPYC).", "RPBE relaxation of an element's crystal in our DFT code (1 atoms): 9 s on 8 vCPUs (AMD EPYC)."]}